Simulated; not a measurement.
{"formula": "CaTiTeO6", "space_group": "P-31c", "property": "Seebeck coefficient against doping and temperature", "of": {"carriers": "holes"}, "method": {"name": "Boltzmann equation at a constant relaxation time, on r²SCAN's bands with spin–orbit coupling", "program": "The DFT code and BoltzTraP2 26.3.1", "known_error": "In our only tests with gaps over 1 eV in r²SCAN, on three oxides and TiCoSb, whose gaps reach 2.2 eV, it fell short of all 14 measured coefficients, typically by a third. Our checks add no k-points between the lines that a note describes, so a value can occasionally be off by several times what they show, above all where many bands cross near an edge, as in a supercell."}, "notes": ["Each mass is that of one parabolic band with as many holes and the same conductivity or Seebeck coefficient.", "The values without an axis are for grains of all orientations side by side.", "While one sign of carrier conducts, the coefficient depends on how the relaxation time changes with energy, and not on its length. The second set of values has scattering in proportion to the density of states, which in doped crystals missed measurements by more, nearly always falling short, and sometimes had the wrong sign.", "Doping only moves the Fermi level in the static crystal's bands, which is crude at 10²¹ per cm³. Phonon drag and polarons are left out, and whether the crystal can be so doped or so heated isn't calculated.", "The remaining notes are on the crystal's structure and ground state.", "In a wide-gap oxide of Ti, V, Nb, Ta, Mo or W, the gap in r²SCAN is typically 0 to 15% below the measured edge of absorption, by our tests."], "caution": "Some of these results are doubtful; see the notes after them.", "values": {"net_doping_per_cm3": [1e+18, 1e+19, 1e+20, 1e+21], "seebeck_coefficient_microvolt_per_K": {"300 K": [818, 619, 421, 224], "600 K": [862, 663, 465, 265], "900 K": [886, 687, 489, 290]}, "seebeck_coefficient_with_scattering_by_density_of_states_microvolt_per_K": {"300 K": [797, 598, 401, 210], "600 K": [871, 673, 474, 278], "900 K": [900, 702, 504, 305]}, "seebeck_coefficient_by_axis_microvolt_per_K": {"a": {"300 K": [812, 613, 415, 216], "600 K": [854, 655, 456, 257], "900 K": [880, 681, 483, 283]}, "c": {"300 K": [null, null, null, null], "600 K": [879, 681, 482, 283], "900 K": [null, null, null, null]}}, "conductivity_over_relaxation_time_1e18_per_ohm_m_s": {"300 K": [0.0036, 0.036, 0.36, 3.4], "600 K": [0.0027, 0.027, 0.27, 2.6], "900 K": [0.0022, 0.022, 0.22, 2.2]}, "conductivity_over_relaxation_time_by_axis_1e18_per_ohm_m_s": {"a": {"300 K": [0.0039, 0.039, 0.39, 3.7], "600 K": [0.0028, 0.028, 0.28, 2.7], "900 K": [0.0022, 0.022, 0.22, 2.1]}, "c": {"300 K": [null, null, null, null], "600 K": [0.0026, 0.026, 0.26, 2.6], "900 K": [null, null, null, null]}}, "fermi_level_below_the_valence_band_top_eV": {"300 K": [-0.19, -0.13, -0.07, -0.01], "600 K": [-0.43, -0.31, -0.19, -0.07], "900 K": [-0.68, -0.5, -0.32, -0.14]}, "conductivity_mass_in_electron_masses": {"300 K": [7.8, 7.8, 7.8, 8.2], "600 K": [10, 10, 10, 11], "900 K": [13, 13, 13, 13]}, "seebeck_mass_in_electron_masses": {"300 K": [12, 12, 12, 12], "600 K": [8.7, 8.7, 8.6, 8.3], "900 K": [7.0, 7.0, 6.9, 6.7]}, "highest_power_factor_over_relaxation_time_1e10_W_per_m_K2_s": {"300 K": 17, "600 K": 18, "900 K": 18}, "doping_at_that_power_factor_per_cm3": {"300 K": 1e+21, "600 K": 1e+21, "900 K": 1e+21}, "seebeck_coefficient_at_that_power_factor_microvolt_per_K": {"300 K": 224, "600 K": 265, "900 K": 290}, "gap_of_these_bands_eV": 3.18}, "structure": {"cell": {"a": 5.161, "c": 10.01}, "sites": [["Ca", "2b", 0, 0, 0], ["Ti", "2c", "1/3", "2/3", 0.25], ["Te", "2d", "2/3", "1/3", 0.25], ["O", "12i", 0.0062, 0.3759, 0.6434]], "relaxed_in": "r²SCAN", "starting_structure": "a calculated one from the Alexandria database"}, "ground_state": {"method": "r²SCAN", "program": "dft", "energy_above_hull_meV_per_atom": 0, "magnetic_order": "none"}, "notes_on_the_results": {"notes": ["The holes are so heavy that they may hop rather than move in bands, which the calculation assumes.", "The bands have a gap of 3.18 eV, against a gap of 3.18 eV without spin–orbit coupling.", "Within 0.3 eV of their top, the valence bands have maxima at M (3 valleys), at L (3 valleys, 0.04 eV lower), at Γ (one valley, shared by 2 bands, 0.06 eV lower), at a point near k = (0.1, 0.1, 0.03) (one valley, 0.18 eV lower) and further off at other points. Here k is in the reciprocal axes of the conventional cell. Valleys with a barrier of under 15 meV between them count as one. Where two bands cross, the interpolation can make the crossing look like a valley.", "The sums count the calculated bands' states within 1.2 eV of the band edges, with BoltzTraP2's limit on the Fermi function's argument (fd._FD_XMAX) set to 60. For the second set, our script finds the mean squared velocity at each energy in bins of 0.005 meV, on up to eight randomly shifted k-meshes.", "BoltzTraP2 interpolated the bands from 205 k-points that symmetry leaves distinct, and misses further points near the edges by about 2 meV. The crystal's lattice planes lie up to 10.0 Å apart, so each k-point near a band edge was put on a line of 16 across the zone, at right angles to those planes. As a check, the sums were repeated with lines of half as many, and with a Fourier series that is smoother from one line to the next, each time with other random shifts. That changes the given tables of Seebeck coefficients and conductivities by 5% or less, with a coefficient's size taken as at least 86 μV/K and at most 500. Any that it changes by over 5%, or doesn't give, is null, as is an axis's coefficient wherever its conductivity is. So is any mass or power factor that rests on one, or itself changes by over 10%, or whose best doping isn't settled.", "The highest power factor is sought among the dopings of 10¹⁷ to 10²¹ per cm³ that give the coefficient the carriers' own sign, and leave the Fermi level within 0.5 eV of the gap. At 300, 600 and 900 K it is still rising at one of those limits."]}, "run_times": {"this_property": ["r²SCAN+SOC single point with band energies, 2 runs (18 atoms, 48 k-points): 17 s (bands at 67 k-points) and 23 s (bands at 28 k-points) on 16 vCPUs.", "r²SCAN+SOC single point with band energies (18 atoms, 48 k-points, bands at 156 k-points): 2.8 min on 16 vCPUs (Intel Xeon).", "BoltzTraP2, band interpolation and Boltzmann transport, 3 runs (18 atoms, 22 bands): from 49 s (105 irreducible k-points) to 55 s (205 irreducible k-points) on 4 vCPUs (AMD EPYC), summing to 2.6 min.", "BoltzTraP2, band interpolation and search for valleys (18 atoms, 22 bands, 55 irreducible k-points): 2 s on 4 vCPUs (Intel Xeon).", "Together these used 66 vCPU-minutes."]}}